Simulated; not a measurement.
{"formula": "VBrF", "space_group": "C2/m", "property": "relaxed structure and formation energy", "method": {"name": "r²SCAN+U+rVV10 (U = 1 eV on V)", "program": "dft", "known_error": "On oxides and halides with a U in our tests, it missed measured formation enthalpies by 0.03 eV per atom and volumes by 2% on average; but in 131 F-rich crystals, r²SCAN+rVV10, mostly without a U, made every volume smaller than the measured one, by 6% on average. Its competing phases and elements may have used any of our builds. Put on one zero, their energies agreed within 0.13 meV per atom in nine of ten, but about one magnetic run in fifty ended in another state."}, "notes": ["A learned potential took the relaxation's first steps, and DFT finished it. No distortion of lower symmetry was looked for, except any that an order of spins or orbitals brings, so the crystal may be unstable against one.", "The hull is built from a list of measured and predicted phases of these elements, in the same method. Most of those were relaxed by a learned potential and then loosely by DFT, which in a few left the potential's cell as it was.", "The energies of the metals with a U, and of O₂, F₂ and Cl₂, each have a shift that is fitted to measured formation enthalpies.", "In our tests on fluorides of Cr and Co, the method favoured the metal's higher valence by about 0.2 eV per metal atom, which bears on the energy above the hull.", "A label such as V1 counts that element's sites, in the structure's order.", "The formation energy is relative to V's fitted energy, solid Br₂ and F₂'s fitted energy.", "Our list of phases has no other structure of this formula, so none was compared.", "Its gap is called direct or indirect in the zone of the magnetic cell, which is 4 times as large as the crystal's primitive cell and folds its bands.", "In our tests on five chlorides and bromides, the gap in r²SCAN with a U was up to 1.5 eV too narrow. We have tested no fluoride, whose gap may be several eV too narrow.", "r²SCAN+U+rVV10 can choose the wrong magnetic order, or give one to a crystal that really has none."], "caution": "Some of these results are doubtful; see the notes after them.", "structure": {"cell": {"a": 11.802, "b": 3.463, "c": 5.789, "beta": 100.6}, "sites": [["V", "2a", 0, 0, 0], ["V", "2d", 0, 0.5, 0.5], ["Br", "4i", 0.1498, 0, 0.7129], ["F", "4i", 0.4324, 0, 0.8068]], "relaxed_in": "r²SCAN+U+rVV10 (U = 1 eV on V)", "before_relaxation": {"source": "a calculated one from the Alexandria database", "space_group": "C2/m", "cell": {"a": 12.879, "b": 3.562, "c": 6.035, "beta": 97.56}, "sites": [["V", "2a", 0, 0, 0], ["V", "2d", 0, 0.5, 0.5], ["Br", "4i", 0.1354, 0, 0.6965], ["F", "4i", 0.4398, 0, 0.8127]]}}, "values": {"formation_energy_eV_per_atom": -2.02, "energy_above_hull_meV_per_atom": 82, "band_gap_eV": 2.91, "gap_is_direct": false, "least_direct_gap_eV": 2.93, "density_g_per_cm3": 4.28, "volume_Å3_per_atom": 19.38, "magnetic_order": "antiferromagnetic", "kind_of_order_is_decided_in_this_method": true, "net_moment_μB_per_formula_unit": 0.0, "dimensions_of_bonding": 2, "is_polar": false, "nearest_neighbours_Å": {"V–F": 2.08, "V–Br": 2.62}, "neighbours": {"V1": "4 F at 2.13 Å and 2 Br at 2.64 Å [VF₄Br₂ octahedron, angles 72 to 108°]", "V2": "2 F at 2.08 Å (180° apart) and 4 Br at 2.62 Å [VF₂Br₄ octahedron, angles 83 to 97°]", "Br": "3 V (2 at 2.62 and 1 at 2.64 Å)", "F": "3 V (1 at 2.08 and 2 at 2.13 Å)"}, "shortest_distances_of_other_pairs_Å": {"V–V": 3.37}, "lowest_mixture_of_other_formulas": [{"formula": "VBr2", "space_group": "P-3m1", "share_of_atoms": 0.5, "formation_energy_eV_per_atom": -1.209, "structure_is_from": "the Materials Project"}, {"formula": "VF2", "space_group": "P4_2/mnm", "share_of_atoms": 0.5, "formation_energy_eV_per_atom": -2.994, "structure_is_from": "the Materials Project"}], "energy_above_that_mixture_meV_per_atom": 82}, "notes_on_the_results": {"notes": ["Through its 2 Br and 4 F, V1 shares edges with 6 V. Through its 4 Br and 2 F, V2 shares edges with 6 V.", "The strongest bonds, judged by their lengths, form layers, and the shortest contact between those is Br–F at 3.28 Å.", "In its magnetic order, a distortion shifts atoms by up to 0.03 Å, which is averaged out in the structure that is given.", "Occupations of the d shells' natural orbitals, out of 1 for each spin, with U = 1 eV on V: V1, majority 0.99 × 3, 0.15, 0.10 and minority 0.12, 0.09, 0.03 × 3; V2, majority 0.99 × 2, 0.97, 0.18, 0.13 and minority 0.14, 0.11, 0.05, 0.04 × 2."]}, "run_times": {"relaxation_and_ground_state": ["The learned potential PET-OMat, first guess at the structure, which DFT may not use (6 atoms): 8 s on 4 vCPUs (Intel Xeon).", "r²SCAN+U+rVV10 single point, 15 runs: from 5 s (6 atoms, 60 k-points, light settings) to 11 s (12 atoms, 36 k-points, spin-polarised, light settings) on 4 vCPUs (Intel Xeon), summing to 2.0 min.", "r²SCAN+U+rVV10 single point, 7 runs (spin-polarised, light settings): from 4 s (12 atoms, 64 k-points) to 17 s (24 atoms, 18 k-points) on 16 vCPUs, summing to 60 s.", "r²SCAN+U+rVV10 relaxation, 7 runs (spin-polarised): from 9 s (6 atoms, 80 k-points, 2 steps) to 56 s (24 atoms, 96 k-points, 2 steps) on 16 vCPUs (Intel Xeon), summing to 2.8 min.", "r²SCAN+U+rVV10 single point with band energies, 2 runs (24 atoms, 96 k-points, spin-polarised): 35 s (bands at 30 k-points) and 94 s (bands at 112 k-points) on 16 vCPUs (Intel Xeon).", "Together these used 1.7 vCPU-hours."]}}